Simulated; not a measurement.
{"formula": "KFeP2O7", "space_group": "P2_1/c", "property": "refractive index and optical absorption", "method": {"name": "r²SCAN+U by independent particles, moved to HSE06's gap, without excitons, local fields, phonons or spin–orbit coupling", "program": "dft", "known_error": "We have no test on magnets, and in our tests on 54 other crystals with direct gaps over 1.2 eV, it missed the refractive index measured below the gap by 3% on average."}, "notes": ["In a magnet one shift for all transitions is crude, and those within an ion's own shell, which colour many such crystals, are missing.", "The onsets share the error of HSE06's gap. In our tests on 44 magnetic insulators of 3d metals, HSE06 missed the measured gap, mostly an edge of absorption, by 0.7 eV on average, and was usually too wide.", "Coordinates of k are in the reciprocal axes of the conventional cell.", "The remaining notes are on the crystal's structure and ground state.", "In our tests on oxides, the gap in r²SCAN with a U missed measured ones by 0.5 eV on average, and was about as often too wide as too narrow.", "r²SCAN+U can choose the wrong magnetic order, or give one to a crystal that really has none."], "structure": {"cell": {"a": 7.361, "b": 10.065, "c": 8.238, "beta": 106.59}, "sites": [["K", "4e", 0.1758, 0.1776, 0.0539], ["Fe", "4e", 0.2355, 0.5993, 0.2607], ["P", "4e", 0.1333, 0.5967, 0.8304], ["P", "4e", 0.4426, 0.6381, 0.6918], ["O", "4e", 0.0025, 0.0065, 0.2218], ["O", "4e", 0.0798, 0.7341, 0.7538], ["O", "4e", 0.1428, 0.5911, 0.0141], ["O", "4e", 0.3206, 0.6074, 0.5144], ["O", "4e", 0.3421, 0.562, 0.8164], ["O", "4e", 0.3588, 0.0808, 0.7677], ["O", "4e", 0.4533, 0.7155, 0.2416]], "relaxed_in": "r²SCAN+U (U = 2.5 eV on Fe)", "starting_structure": "a measured one from the Crystallography Open Database"}, "values": {"refractive_index_at_long_wavelengths": 1.67, "electronic_permittivity": 2.78, "refractive_index_at_589_nm": 1.7, "refractive_index_at_589_nm_by_polarisation": {"at 12° from a": 1.67, "along b": 1.71, "at 28° from c": 1.71}, "birefringence_at_long_wavelengths": 0.031, "birefringence_at_589_nm": 0.039, "abbe_number": 28, "onset_of_direct_absorption_at_1_per_μm_eV": 4.11, "onset_above_band_gap_eV": 0.07, "onset_of_direct_absorption_at_10_per_μm_eV": 4.29, "direct_absorption_at_589_nm_per_μm": 0, "efficiency_of_an_ideal_solar_cell_0.5_μm_thick_by_direct_absorption_percent": 0.0}, "ground_state": {"method": "r²SCAN+U", "program": "dft", "energy_above_hull_meV_per_atom": 0, "magnetic_order": "antiferromagnetic"}, "notes_on_the_results": {"notes": ["Every transition is moved up by 1.17 eV, which makes the least direct gap 4.06 eV, as in HSE06. The band gap in HSE06 is 4.04 eV, and without phonons nothing is absorbed between the two.", "The transition across r²SCAN+U's least direct gap, at the zone-boundary point k = (0.5, 0, 0), is weak: its Kane energy 2|p|²/m is 0.03 eV, as a mean over polarisations. That is summed over the 2 transitions within about 0.03 eV of the lowest. No transition at that point up to 3.0 eV higher has a mean Kane energy of 1 eV.", "Some polarisation reaches 1 per μm at 4.08 eV, and at 4.20 eV all of them do, a spread of 0.13 eV. The first polarisation lies at 53° from c and the last at 36° from a, 89° apart.", "Up to 11 eV, the mean ε₂, smoothed by 0.1 eV, has peaks of 1.7 at 4.7 eV, 1.4 at 5.5 eV, 1.2 at 6.3 eV and 0.42 at 8.3 eV."]}, "run_times": {"this_property": ["HSE06 single point with band energies (44 atoms, 12 k-points, bands at 7 k-points, spin-polarised): 94 s on 16 vCPUs (AMD EPYC).", "r²SCAN+U single point with independent-particle optics (44 atoms, 72 k-points, 36-point k-mesh for the optics, 301 bands, k·p interpolation between the k-points, spin-polarised): 1.7 min on 16 vCPUs (AMD EPYC).", "r²SCAN+U single point with independent-particle optics (44 atoms, 72 k-points, 1 k-point for the optics, 88 empty bands, spin-polarised): 1.8 min on 16 vCPUs (AMD EPYC).", "Together these used 82 vCPU-minutes."]}}